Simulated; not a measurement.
{"formula": "Y2MnPt3Si4", "space_group": "P-4m2", "property": "magnetocrystalline anisotropy and orbital moments", "method": {"name": "r²SCAN with spin–orbit coupling, in the projected form, by second variation, summed by tetrahedra", "program": "dft", "known_error": "On 20 ferromagnetic metals in our tests, given their measured structures and orders, it had the measured easy direction for 16 and the anisotropy constant within a factor of two for 10, but another order can reverse its sign. r²SCAN has no unique form for spins that can tilt. On 60 random magnets with small cells, in the DFT code but with smearing, older PAW data and coarser k-meshes, the spin–orbit part in its multicollinear form, which we trust less, differed from the projected form's by a median of 21%, and had the other sign for 6. In the projected form, second variation came within 10% of self-consistent runs for 56 of the 58 of those that had both."}, "notes": ["These values belong to the calculated collinear order, which may well not be the real one, and another order would have others.", "In the calculated order, spins are opposed in half of the Mn–Mn pairs at 4.07 Å and in all at 5.75 Å. The real crystal's pattern can be another.", "With so heavy an element, second variation can be a third off a self-consistent result.", "The anisotropy is for 0 K, and includes the dipolar energy. We haven't tested the orbital moments against measurements.", "An element's sites are numbered as they come in the structure.", "The remaining notes are on the crystal's structure and ground state.", "r²SCAN can give a metal moments that are too large, or that the real one lacks, and can choose the wrong order."], "caution": "The crystal's structure or ground state is in some doubt; see the notes after the results.", "values": {"anisotropy_constant_MJ_per_m3": 0.76, "anisotropy_energy_meV_per_magnetic_atom": 0.81, "easy_axis": "a", "hard_axis": "c", "direction_is_clear_of_the_k_point_error": true, "orbital_moments_μB": {"spins along a": {"Mn": 0.044, "Pt2": 0.007, "Si3": 0.003}, "spins along b": {"Mn": 0.041, "Pt2": 0.004, "Si3": 0.001}}}, "structure": {"cell": {"a": 4.068, "c": 10.315}, "sites": [["Y", "2g", 0, 0.5, 0.2502], ["Mn", "1a", 0, 0, 0], ["Pt", "1b", 0.5, 0.5, 0], ["Pt", "2g", 0, 0.5, 0.6261], ["Si", "1c", 0.5, 0.5, 0.5], ["Si", "1d", 0, 0, 0.5], ["Si", "2g", 0, 0.5, 0.8591]], "relaxed_in": "r²SCAN", "starting_structure": "a calculated one from the Alexandria database"}, "ground_state": {"method": "r²SCAN", "program": "dft", "energy_above_hull_meV_per_atom": 0, "magnetic_order": "antiferromagnetic"}, "notes_on_the_results": {"notes": ["Spin–orbit coupling is added to the collinear state by second variation. In r²SCAN the spin moments within atomic spheres are Mn ±3.46; Si3 ±0.06 and 0.00 μB.", "The easiest direction is a. Spins along b cost 0.81 meV per magnetic atom more, and along c, the hardest, 2.27. The barrier between the first two is K = 0.76 MJ/m³, to within about 0.19 from the k-points and how they are summed. The order has less symmetry than the crystal, and this is for the domain whose spins are reversed by the shortest step along b and kept by that along a.", "In meV per magnetic atom, the energy along b less that along a is made of +0.64 from spin–orbit coupling in second variation with smearing, +0.11 from removing the smearing and +0.05 from the dipolar fields between the atoms (without a sample's shape). Half the change in each element's spin–orbit energy is Y −0.05, Mn −0.08, Pt +0.33, Si +0.01. That splits what two elements cause together equally between them, and would add up to the first part if second order were exact. Here the shares add up to +0.21, which is far from it, so they are at best a rough guide to which element causes the anisotropy.", "Orbital moments are means over a site's atoms, projected on orthogonalised (Löwdin) atomic orbitals, in second variation, and positive where parallel to the atom's spin.", "The dipolar part is summed over the spin density of the run without spin–orbit coupling. It leaves out each atom's field on itself, taking an atom to be all the points that lie nearest to it.", "In its projected form, r²SCAN sees the spin density only along the direction that is being tested, so a tilt of the spins away from that direction has no exchange field.", "The finest k-mesh has 3,645 points. The directions' energies are summed on it by tetrahedra, which have no smearing but converge more slowly with the k-mesh. The density, the spin and orbital moments and the elements' shares have a Gaussian smearing of 0.1 eV. The PAW data and the cutoff, of 627 eV, are the defaults of the DFT code.", "The remaining notes are on the crystal's structure and ground state.", "In its magnetic order, a distortion shifts atoms by up to 0.01 Å, which is averaged out in the structure that is given."]}, "run_times": {"this_property": ["r²SCAN single point (20 atoms, 135 k-points, spin-polarised): 64 s on 8 vCPUs (Intel Xeon).", "NumPy and SciPy, dipolar sum over the spin density: 16 s on 8 vCPUs (Intel Xeon).", "r²SCAN single point with force-theorem magnetic anisotropy, continued from the converged state, 2 runs (20 atoms, 135 k-points, spin-polarised): 10 min (1,080-point k-mesh for the non-self-consistent bands) and 24 min (3,645-point k-mesh for the non-self-consistent bands) on 8 vCPUs (Intel Xeon).", "Together these used 4.8 vCPU-hours."]}}